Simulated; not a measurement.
{"formula": "SnSe", "space_group": "Pnma", "property": "orbital make-up of the electronic states", "method": {"name": "r²SCAN+rVV10, with Löwdin's projections of the states", "program": "our DFT code", "known_error": "In our tests on 61 crystals, our DFT code and VASP agreed within 0.05 eV on a centre and 1 point on a share nine times in ten, but another choice of orbitals often changes a share by 10 to 60% of itself, and typically moves a centre by 0.1 eV, or by 0.3 for an early metal's d and 0.7 for a metal's p."}, "notes": ["Our DFT code projects the states on free atoms' orbitals, made orthogonal by Löwdin's method, and our own script averages over energy, so counts and shares are approximate.", "A shell's centre is the mean energy of the middle 80% of its filled states, over all its element's atoms, and its marks are the means around their 10% and 90% points. Its count includes its share of the bonds, so a formally empty shell has one too.", "Energies are from the valence-band top, and states are counted down to −17 eV. A shell may have gaps between its marks, so its centre is a mean and needn't be a level. Weight in a distant band can pull a mark far out, and the centre too.", "The shares of the highest filled and the lowest empty state are means over any states that are degenerate with them. Those within 0.3 eV can differ, since a flatter band nearby can outweigh that state.", "The rest of the states lies in shells that aren't named, such as most elements' outer s, or in no orbital, as between the atoms.", "These states are calculated without spin–orbit coupling, which would split Se 4p and Sn 5p."], "caution": "The crystal's structure or ground state is in some doubt; see the notes after the results.", "values": {"filled_shells": {"Sn 5s": {"electrons_per_atom": 1.8, "centre_eV": -5.85, "lower_mark_eV": -9.2, "upper_mark_eV": -0.9}, "Sn 5p": {"electrons_per_atom": 1.9, "centre_eV": null, "lower_mark_eV": null, "upper_mark_eV": -1.1}, "Se 4p": {"electrons_per_atom": 4.5, "centre_eV": -2.85, "lower_mark_eV": -6.3, "upper_mark_eV": -0.9}}, "shares_within_0.3_eV_of_the_valence_band_top_percent": {"Se 4p": 57, "Sn 5s": 30, "Sn 5p": 11, "the rest": 2}, "shares_within_0.3_eV_of_the_conduction_band_bottom_percent": {"Sn 5p": 64, "Se 4p": 15, "Sn 5s": 7, "the rest": 14}, "shares_of_the_highest_filled_state_percent": {"Se 4p": 63, "Sn 5s": 27, "Sn 5p": 8, "the rest": 2}, "shares_of_the_lowest_empty_state_percent": {"Sn 5p": 66, "Se 4p": 13, "Sn 5s": 3, "the rest": 18}}, "structure": {"cell": {"a": 11.528, "b": 4.121, "c": 4.576}, "sites": [["Sn", "4c", 0.1179, 0.25, 0.1161], ["Se", "4c", 0.3536, 0.25, 0.0145]], "relaxed_in": "r²SCAN+rVV10", "starting_structure": "a calculated one from the Materials Project"}, "ground_state": {"method": "r²SCAN+rVV10", "program": "our DFT code", "energy_above_hull_meV_per_atom": 0, "magnetic_order": "none"}, "notes_on_the_results": {"notes": ["Part of Sn 5p lies far down, among the s bands, which pull its lower mark down to −11.9 eV, and can pull its centre too, which comes out at −3.84 eV, so neither is given as a value.", "The remaining notes are on the crystal's structure and ground state.", "At its size, the gap in r²SCAN+rVV10 is typically 20 to 40% too narrow, by our tests, and can be under half the real one."]}, "run_times": {"this_property": ["Our DFT code, r²SCAN+rVV10 single point with density of states (8 atoms, 108 k-points, 840-point k-mesh for the density of states): 22 s on 16 vCPUs (Intel Xeon)."]}}